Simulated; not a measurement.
{"formula": "Bi2PdZrO6", "space_group": "C2", "property": "band gap", "method": {"name": "HSE06, without phonons or spin–orbit coupling, but for the values that name the coupling", "program": "dft", "known_error": "We have no test on such crystals, and in our tests on nine compounds of Pd, Pt or Ir without moments, none an oxide, fluoride or chloride, HSE06 missed the measured gap by 0.3 eV on average, either way."}, "notes": ["If this gap lies between the filled and the empty d levels of Pd, excitations within that shell can absorb light far below it.", "HSE06's band edges were sought on its k-mesh, at points where the ground state's bands lie at or near their edges, and where its own levels pointed to a narrower gap. So a place that symmetry doesn't fix is usually taken from those bands, and is only rough.", "The change that spin–orbit coupling makes to the gap is from HSE06 made self-consistent with it.", "Coordinates of k are in the reciprocal axes of the conventional cell."], "structure": {"cell": {"a": 10.788, "b": 5.558, "c": 5.013, "beta": 109.64}, "sites": [["Bi", "4c", 0.2418, 0, 0.7317], ["Pd", "2a", 0, 0.9525, 0], ["Zr", "2b", 0, 0.4407, 0.5], ["O", "4c", 0.0864, 0.6979, 0.3004], ["O", "4c", 0.0894, 0.1953, 0.3003], ["O", "4c", 0.181, 0.3901, 0.813]], "relaxed_in": "r²SCAN", "starting_structure": "a calculated one from the Alexandria database"}, "values": {"band_gap_eV": 2.62, "gap_type": "indirect", "valence_top_at": "zone-boundary point k = (0.5, 0.5, 0)", "conduction_bottom_at": "near k = (0, 0.53, 0.5)", "least_direct_gap_eV": 2.78, "least_direct_gap_at": "near k = (0, 0.53, 0.5)", "band_gap_with_spin_orbit_eV": 2.47, "least_direct_gap_with_spin_orbit_eV": 2.63}, "ground_state": {"method": "r²SCAN", "program": "dft", "energy_above_hull_meV_per_atom": 109, "band_gap_eV": 1.42, "band_gap_with_spin_orbit_eV": 1.33, "magnetic_order": "none"}, "run_times": {"this_property": ["HSE06 single point with band energies, 2 runs (10 atoms): 13 s (30 k-points, bands at 2 k-points) and 35 s (135 k-points, bands at 7 k-points) on 16 vCPUs (AMD EPYC).", "HSE06+SOC single point with band energies (10 atoms, 30 k-points, bands at 2 k-points): 69 s on 16 vCPUs (AMD EPYC).", "Together these used 31 vCPU-minutes."]}}